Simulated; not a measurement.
{"subject": "Si₃Ge with Sn on 2.08% of the Si sites (7.5×10²⁰ cm⁻³)", "series": ["Dopants on 2.08% of the Si sites of Si₃Ge (7.5×10²⁰ cm⁻³)", "Sn on Si in Si₃Ge"], "host": {"name": "Si₃Ge", "space_group": "P-4m2", "conventional_vectors_ang": {"a": [0.0, -3.886, 0.0], "b": [3.886, 0.0, 0.0], "c": [0.0, 0.0, 5.493]}, "about": "Its lattice was relaxed beforehand in our DFT code, with r²SCAN. It's an ordered model of an alloy whose real crystals are usually disordered.", "conduction_edge_at": "M", "valence_edge_at": "Γ"}, "cell": {"about": "One neutral dopant in a periodic cell with the undoped lattice, so the dopants form an ordered array, all of them substitutional, with no pairs, clusters or compensating defects. It doesn't show whether so much can be dissolved, or how much of it would be active in a real sample. In particular, one neutral dopant can't form a negative DX centre by taking another's electron.", "formula": "Ge16Si47Sn", "nearest_dopants_apart_ang": 11.0, "vectors_ang": [[0.0, 0.0, -10.985], [7.771, 7.771, 5.493], [7.771, -7.771, -5.493]]}, "structure": {"method": "r²SCAN in VASP 6.6.1 (our patched build), on a k-mesh of 3×3×3, through Γ, with our own optimiser. PBEsol first relaxed 12 starts with no symmetry in a cell of 64 atoms: the dopant on each of the 2 distinct sites, and on the best one or two, with its neighbours moved out or in, with a bond broken in either of two ways, and shaken. r²SCAN then relaxed the lowest few there, each with the symmetry that it nearly had, and the best once more with no symmetry and a bond stretched. A form with less symmetry is taken only if it's lower by about 0.03 eV. In r²SCAN, a dopant whose valence differs from the replaced atom's began with a moment, and unless one is given lost it, or was lower without it. A hybrid's own relaxation, which wasn't run, might trap a carrier that this leaves free.", "site": "Si 2g, beside 2 Si and 2 Ge", "point_group": "mm2", "keeps_the_site's_symmetry": true, "dopant's_move_ang": 0.0, "bonds_ang": ["Si 2.535", "Si 2.535", "Ge 2.563", "Ge 2.563"], "the_replaced_atom's_bonds_ang": ["Si 2.362", "Si 2.362", "Ge 2.396", "Ge 2.396"], "atoms_near_the_dopant_ang": ["Sn 0.000 0.000 0.000", "Si 2.082 0.000 1.447", "Si -2.082 0.000 1.447", "Ge 0.000 -2.077 -1.503", "Ge 0.000 2.077 -1.503", "Si 1.966 -1.958 2.728", "Si -1.966 -1.958 2.728", "Si -1.966 1.958 2.728", "Si 1.966 1.958 2.728", "Si 0.000 3.915 0.002", "Si 0.000 -3.915 0.002", "Si 3.923 0.000 0.002", "Si -3.922 0.000 0.002", "Si 1.959 -1.962 -2.841", "Si -1.959 -1.962 -2.841", "Si -1.959 1.962 -2.841", "Si 1.959 1.962 -2.841"], "other_forms": [{"energy_over_it_eV": 0.09, "site": "Si 1c, beside 4 Si", "point_group": "-42m", "keeps_the_site's_symmetry": true, "dopant's_move_ang": 0.0, "bonds_ang": ["Si 2.534", "Si 2.534", "Si 2.534", "Si 2.534"]}], "notes": ["Another site or form lies close, and the other methods might prefer it."]}, "lattice_strain": {"method": "r²SCAN in VASP 6.6.1 (our patched build): the doped cell's stress, less the undoped cell's and corrected for the plane waves' cutoff and the forces left on its atoms, over the host's stiffness. This is the strain that would free the cell, to first order, averaged over the dopant's orientations. It includes the free carriers' own effect. The bands below are at the undoped lattice, and the gap's further change is the undoped host's under this strain, in r²SCAN.", "known_error": "Against measured lattices, for 17 dopants in Si, Ge, diamond, GaAs, GaSb and two oxides, the median error in the strain over the dopants' density was 0.25 Å³, or 9%, with every sign right, which passed our check. In those oxides, Nb's in SrTiO₃ was 1% too large, and Sn's in In₂O₃ 37% too small. It has no layered host.", "mean_linear_strain_percent": 0.304, "by_axis_percent": {"across c": 0.304, "along c": 0.304}, "linear_strain_over_the_dopants'_density_ang3": 4.03, "gap's_further_change_eV": 0.018}, "bands": {"method": "Each method is a self-consistent run in VASP 6.6.1 (our patched build) on the structure above, with a Gaussian smearing of 0.08 eV and no spin–orbit coupling. Our own script unfolds its orbitals by projecting them on the host's Bloch states. A doped cell's band edge is where most of the weight of the host's edge state has gone, so the dopant's own states may lie in the gap beyond it. Where the dopant splits degenerate states, an edge or valley is the mean of those that fold onto one k-point of the cell. Changes are from the same cell with no dopant, and an edge's own shift is against the mean potential at the cores of the host's atoms beyond the dopant's neighbours. A share on an atom is that of the weight within all the atoms' spheres. Carriers count as free where over half of their orbital (or 35%, if that gives a whole number of them) lies on the host's few states nearest the edge, or nearly all on its nearest dozen, and the edge itself holds some. Two filled orbitals that share one such state evenly count as one. The plane waves reach 330 eV, with the PAW files Ge_GW, Si_GW and Sn_d. The array folds host states near the conduction edge onto each other, and the dopant's self-consistent potential mixes them. The scattering potential is the root-mean-square matrix element between those that first become nearly level, about 0.21 eV from the edge and 0.57 Å⁻¹ apart, times the cell's volume. Where a second band is nearly level at the same wavevector, the mean includes the element with it too, which may be zero by symmetry. In the Born approximation the rate of scattering between them goes as its square. It isn't a mobility, and says nothing of scattering between other states. It's left out where the dopant mixes them strongly with further levels.", "known_error": "For 11 isovalent dopants in tetrahedral hosts and In₂O₃, HSE06's change of gap, with the lattice free, always had the measured sign, and a median error of 0.02 eV, or 18% (15 to 34% in the meta-GGAs). It missed our check on the differences between one host's dopants. In our tests on F in ZnO and Al in Si, a cutoff of 620 eV with finer grids moved the meta-GGAs' change of gap, Fermi level and mass by at most 1%. For Al in 54 atoms of Si, a finer k-mesh moved HSE06's by 3%, 1% and under 1%. The array's shape matters. For 147 dopants in two shapes of cell, scaled to one concentration, r²SCAN's change of gap differed by a median of 0.012 eV (28% of it), and for one in ten by over 0.04 eV, or more than its own size.", "HSE06, a screened hybrid": {"k_mesh": "2×2×2, shifted off Γ", "spin": "It was run without spin.", "outcome": "It gives no free carriers.", "undoped_gap_eV": 0.908, "gap_change_eV": -0.029, "conduction_edge": {"shift_eV": 0.001, "weight_kept_percent": 99, "on_the_dopant_percent": 1.8}, "valence_edge": {"shift_eV": 0.029, "weight_kept_percent": 98, "on_the_dopant_percent": 3.3}, "gap_between_the_cell's_filled_and_empty_bands_at_the_k_points_run_eV": 0.872, "next_valleys": [{"band": "conduction", "at": "0.33 of the way from Γ to Z", "from_the_edge_when_undoped_eV": 0.179, "change_eV": -0.002}], "conduction_band_at_the_level_that_one_electron_for_each_dopant_would_reach": {"slope_over_the_undoped_band's": 1.0, "at_each_pair_of_k_points": [0.99, 1.0], "with_only_the_seven_nearest_put_down_to_the_array": 1.0, "with_the_array's_own_slowing": 0.99, "weight_kept_percent": 99, "on_the_dopant_percent": 2.0, "mostly_in_its_shell": "p", "on_the_replaced_atom_when_undoped_percent": 1.5}, "scattering_potential_for_electrons_eV_ang3": 17.0}, "r²SCAN, a meta-GGA": {"k_mesh": "6×6×6, shifted off Γ", "spin": "It was run without spin.", "outcome": "It gives no free carriers.", "undoped_gap_eV": 0.553, "gap_change_eV": -0.024, "conduction_edge": {"shift_eV": 0.003, "weight_kept_percent": 98, "on_the_dopant_percent": 1.7}, "valence_edge": {"shift_eV": 0.027, "weight_kept_percent": 98, "on_the_dopant_percent": 3.3}, "gap_between_the_cell's_filled_and_empty_bands_at_the_k_points_run_eV": 0.523, "next_valleys": [{"band": "conduction", "at": "0.33 of the way from Γ to Z", "from_the_edge_when_undoped_eV": 0.189, "change_eV": -0.003}], "conduction_band_at_the_level_that_one_electron_for_each_dopant_would_reach": {"slope_over_the_undoped_band's": 0.99, "at_each_pair_of_k_points": [0.99, 1.0], "with_only_the_seven_nearest_put_down_to_the_array": 0.99, "with_the_array's_own_slowing": 0.99, "weight_kept_percent": 99, "on_the_dopant_percent": 2.0, "mostly_in_its_shell": "p", "on_the_replaced_atom_when_undoped_percent": 1.5}, "scattering_potential_for_electrons_eV_ang3": 21.0}, "TASK, a meta-GGA made for band gaps": {"k_mesh": "6×6×6, shifted off Γ", "spin": "It was run without spin.", "outcome": "It gives no free carriers.", "undoped_gap_eV": 0.757, "gap_change_eV": -0.025, "conduction_edge": {"shift_eV": 0.005, "weight_kept_percent": 98, "on_the_dopant_percent": 1.7}, "valence_edge": {"shift_eV": 0.03, "weight_kept_percent": 98, "on_the_dopant_percent": 3.3}, "gap_between_the_cell's_filled_and_empty_bands_at_the_k_points_run_eV": 0.725, "next_valleys": [{"band": "conduction", "at": "0.33 of the way from Γ to Z", "from_the_edge_when_undoped_eV": 0.254, "change_eV": -0.005}], "conduction_band_at_the_level_that_one_electron_for_each_dopant_would_reach": {"slope_over_the_undoped_band's": 0.99, "at_each_pair_of_k_points": [0.98, 1.0], "with_only_the_seven_nearest_put_down_to_the_array": 0.99, "with_the_array's_own_slowing": 0.99, "weight_kept_percent": 99, "on_the_dopant_percent": 2.0, "mostly_in_its_shell": "p", "on_the_replaced_atom_when_undoped_percent": 1.5}, "scattering_potential_for_electrons_eV_ang3": 31.0}, "LAK, a meta-GGA made for gaps and bonding": {"k_mesh": "6×6×6, shifted off Γ", "spin": "It was run without spin.", "outcome": "It gives no free carriers.", "undoped_gap_eV": 0.929, "gap_change_eV": -0.033, "conduction_edge": {"shift_eV": 0.001, "weight_kept_percent": 98, "on_the_dopant_percent": 1.8}, "valence_edge": {"shift_eV": 0.034, "weight_kept_percent": 98, "on_the_dopant_percent": 3.7}, "gap_between_the_cell's_filled_and_empty_bands_at_the_k_points_run_eV": 0.887, "next_valleys": [{"band": "conduction", "at": "0.33 of the way from Γ to Z", "from_the_edge_when_undoped_eV": 0.156, "change_eV": -0.001}], "conduction_band_at_the_level_that_one_electron_for_each_dopant_would_reach": {"slope_over_the_undoped_band's": 0.99, "at_each_pair_of_k_points": [0.98, 1.0], "with_only_the_seven_nearest_put_down_to_the_array": 0.99, "with_the_array's_own_slowing": 0.99, "weight_kept_percent": 99, "on_the_dopant_percent": 2.0, "mostly_in_its_shell": "p", "on_the_replaced_atom_when_undoped_percent": 1.5}, "scattering_potential_for_electrons_eV_ang3": 20.0}, "agreement": "The methods agree on the number of free carriers. At the undoped lattice the gap narrows in HSE06, r²SCAN, TASK and LAK."}, "repeat_in_a_second_code": {"method": "This case was drawn to be run in PBEsol in both VASP and Quantum ESPRESSO 7.5 (PseudoDojo's norm-conserving potentials, at 90 Ry), on the same structure and k-points. That tests the programs and potentials, and not the functional or our unfolding, since both take VASP's weights. Nor are these strains predictions, as the atoms aren't at rest in PBEsol.", "gap_change_eV": {"VASP": -0.019, "Quantum ESPRESSO": -0.019}, "conduction_band's_slope_over_the_undoped_one's": {"VASP": 0.995, "Quantum ESPRESSO": 0.995, "difference_percent": 0}, "scattering_potential_for_electrons_eV_ang3": {"VASP": 20, "Quantum ESPRESSO": 20, "difference_percent": 0}, "linear_strain_over_the_dopants'_density_ang3": {"VASP": 3.73, "Quantum ESPRESSO": 3.74, "difference_percent": 0}}, "run_times": ["PBEsol bands of the doped cell in Quantum ESPRESSO (64 atoms): 1,399 s on 32 vCPUs (AMD EPYC).", "PBEsol bands of the undoped cell in Quantum ESPRESSO (64 atoms): 1,480 s on 32 vCPUs (AMD EPYC)."]}